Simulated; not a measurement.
{"film": "CuAl2", "face": "θ-CuAl₂(001)", "precursor": "[Cu(iPr-amd)]2", "co_reactants": ["AlH3(N(CH3)3)"], "abbreviations": {"HiPr-amd": "N,N'-diisopropylacetamidine, C8H18N2", "iPr-amd": "N,N'-diisopropylacetamidinate, C8H17N2"}, "about": "A calculated cycle of thermal atomic layer deposition (ALD), in growth on one face of the film itself, so it says nothing of nucleation on another material. Its values are calculated, and use a measurement only where they say so. The precursor and the process may never have been tried, and volatility wasn't calculated. * marks an adsorbed species, (g) a gas and (s) a solid. Formulas show which atoms are joined, and no multiple bonds.", "caveat": "In rev-vdW-DF2's tests of this slab with Cl, CO and an adatom, a finer k-mesh than the energies' moved an energy of adsorption by up to 0.07 eV (5.8%), a wider cell (where the site was the same) by 0.02 eV (1.8%), and more held layers by 0.10 eV (8.0%), where the percentages are of those energies' mean size. The film is taken to be this form of the crystal, though it may grow in another, or be amorphous.", "series": ["Thermal ALD on θ-CuAl₂(001) with AlH3(N(CH3)3), in which the metal's precursor changes", "Thermal ALD on θ-CuAl₂(001) from [Cu(iPr-amd)]2, in which the co-reactant changes", "Thermal ALD from [Cu(iPr-amd)]2 and AlH3(N(CH3)3), in which the film or its face changes"], "conditions": "[Cu(iPr-amd)]2 at 10 Pa for 2 s, then AlH3(N(CH3)3) at 100 Pa for 10 s, each followed by 5 s in vacuum. Single Cu(iPr-amd) units are in equilibrium with larger molecules, which are taken to land as such units with no barrier.", "method": {"slab": "The slab was cut from the crystal at rev-vdW-DF2's lattice (a = 6.044, c = 4.870 Å), and is 7.1 Å thick, with its lowest 55% of atoms held and Al outermost. In rev-vdW-DF2 it had the lowest surface energy of 29 endings of 9 low-index faces that aren't polar, each in its smallest cell, at chemical potentials midway between those of the film's equilibria with its two neighbouring solids.", "dft": "Plane-wave PAW DFT in our DFT code. Each adsorbed fragment and each step was calculated alone on a slab about 11 to 14 Å wide. Learned potentials proposed poses and paths, and rev-vdW-DF2 gave the structures and the adsorbates' harmonic vibrations. r²SCAN+rVV10, optB88-vdW and RPBE are single points on those. optB88-vdW is close kin to rev-vdW-DF2, so their agreement shows little. RPBE has no dispersion, and can leave a molecule unbound on those structures, which acts as a false barrier to its landing, so its kinetics means little for bulky precursors.", "network": "The steps were listed by rule: the loss of each ligand, the scissions of small fragments, chosen transfers of H and of ligands, and the ways to volatile products. A step outside that list may be faster. A metal complex or silane that any of our cycles doses is taken only in the pose in which it lands, even where a step makes it on the face. Some have a form that is lower by 0.2 to about 2 eV, so such a step can be far too slow. A larger ligand breaks down only by the one or two routes that a rough search with the learned potential PET-MAD found easiest, and takes H in one order. That choice matters: for one Ru precursor, adding other cycles' carbon fragments cut the growth 7 to 600 times, and the precursor's own deposition thousands of times. The co-reactant by itself runs on all this cycle's steps, which depend on the precursor's ligands, so its own deposit, and whether growth counts as self-limited, can differ greatly between cycles on one face.", "rates": "Harmonic transition-state theory, on the adsorbates' own modes less a saddle's lowest, with those under 50 cm⁻¹ raised to that, and ideal gases with their full entropy. There's no tunnelling, and equivalent paths count once. Diffusion and a molecule's landing in its adsorbed state are assumed to have no barrier. An atom joins or leaves a solid, with no barrier, as a bare adatom. On a flat face a lone one usually lies well above the solid, so the last ligand may leave more easily at a real step or island. A metal atom can also do so with one of the face's O, as at a kink, and in a further run with one halogen. Either can give etching, which may or may not be real. Where DFT's layers of a compound film's own elements, or of Al or Zn, gather into islands, atoms also pass straight between those and the solids, which can speed etching as well as growth, though a step's values are a lone adatom's. Other atoms first have to leave theirs.", "simulation": "Our own mean-field rate equations, with 15 sites a nm² and nothing fitted to measurements, ran from the clean face for up to 100 cycles. Residues can go on building up for thousands, so even a growth that isn't marked as still changing may later fall, or stop. By-products never return, one with a metal, Si or B but no C or H leaves no faster than its vapour pressure in that functional allows (where it isn't also a reactant, and the calculated solids and 100 Pa of O2 can make it up; RPBE's is often many powers of ten above the others', and can give false etching), and the face keeps its structure. In a cycle, residues stay on top and block the face, and a solid that their chemical potentials favour is only noted. The precursor was also run by itself, on the steps that all its cycles on this face share, and once more with its metal's carbides, nitrides, oxides and phosphides free to grow and one atomic layer of the film within reach. Any carbon of its own can also become graphite, with no barrier, in a third such run, and in no other. In those three its own O, and its N except on a nitride, are crowded as its other fragments are. No other solid has a surface of its own, so the model can miss the growth of an oxide that ends a real window. The cycles ended sooner only where they repeated exactly, or were very slow to integrate. Any others are marked as still changing if their deposit varied by over 5% plus 0.005 atoms a nm² in the last 30, unless they swing. A swing's mean can depend on the time steps. The metal and each calculated compound of the film's two elements can grow, with no barrier to nucleation or to mixing, though a bare metal atom reaches a compound only through its pure solid, and one atomic layer of the earlier film can react in each cycle, or in the whole of a reactant's run by itself. Many windows rest on that depth. Bare foreign adatoms that are under 1e-20 a site name no solid, unless the face also holds islands of them, or bare carbon chains.", "crowding": "A fragment's binding weakens as in DFT's layers of it, or of one with the same two or more atoms other than H, and steeply beyond the densest, which a small cell can make too sharp for a large ligand. Any other, and NH3, is raised by the layer's spreading pressure times its van der Waals footprint, and if it's volatile by at most its binding. Any attraction in DFT's layers is left out, unless single atoms gather into islands. A gas with a calculated vapour pressure counts as volatile above 1e-4 Pa, a sharp switch that can itself start or stop the growth. Only this cycle's own layers lend their curves, so another cycle on this face may crowd the same fragment differently. A molecule that may lie on top of the layer takes almost no room, so one that evaporates slowly can pile up past a layer. A metal complex's saddle is raised as its reactants are, and any other by the mean of its two sides. There are no hydrogen bonds between unlike species, so NH3 and H2O are hindered too much. In 5678 of our rev-vdW-DF2 calculations of a fragment or a saddle in a layer of another, made after this rule was chosen, the mean rise was 0.52 eV, and 0.80 eV by this rule, whose mean error was 0.50 eV (77% of the rises' mean size). 40% of those layers were of O, CO, Cl or F, and 75% on pure metals. A full layer can jam, since a step's products need their whole size in it, which can give a false lack of growth. Growth can be very sensitive to those sizes: making one residue 7% smaller cut one cycle's a hundredfold, and giving fragments that differ only in H their own sizes, in place of one, moved some onsets by over 200 K, in several functionals alike. The model also assumes that H crowds only H, that bare metal atoms crowd only each other, that a co-reactant's own O, N, halogen, Si, B, Al or Zn species crowd only each other (but for O beside a halide or oxide precursor), and that all the rest crowd each other. In DFT's layers those groups do crowd each other. The assumption stands in for a real layer's defects and for reactions on top of it, so the groups' amounts can add up to more than a real face holds. One further run has a single group. Where a layer was calculated in two cells, and its lone fragment binds more strongly in the wider one than in the narrower, that gain is left out, as is any smaller repulsion. Once off its Al, the alane's amine is crowded with the precursor's residues, on its own layer's curve, but is raised by at most its binding."}, "checks_against_measurements": ["This model missed our pass mark against published processes (70% of each outcome right, and temperatures within 50 K, better than guessing their median and 75% in order). So did an earlier version, whose cases guided its changes. It ran at its own doses, on flat faces, and is fitted to no case, but wasn't built blind to any. Growth counted, self-limited or not, at any temperature that the paper tried, unless one foreign solid stayed favoured. The figures are rev-vdW-DF2's. Its new cases are too few for a pass. Of 6 processes that grew the metal, it grew it in 3, but all of those are just old cases with one more dose. In 6 that grew an oxide or a nitride, it grew no metal, but nothing else either. For 7 precursors, its temperatures of decomposition were a mean 219 K from the published ones (42% of the absolute temperature; +162 K with its sign), or 120 K (23%; +40 K) if their carbon can become graphite, against 85 K for guessing their median. Many of the published ones are only upper bounds, and one is disputed. On the old cases, which are no test of the changes, it grew the metal in 19 of the 24 that did (RPBE in 4, and rev-vdW-DF2 in 2 if every adsorbate crowds every other), and wrongly in 3 of the 11 that didn't. It was off by 78 K (16%; +58 K) in 18 lowest reported temperatures of growth, against 47 K for guessing, and by 267 K (50%; +255 K) in 8 of decomposition, or 126 K (24%; +37 K) with graphite, against 86 K. Temperatures outside 50 to 650 °C count as those ends, and without graphite 9 of the 15 precursors didn't decompose below 650 °C. Most of the processes that grew the metal burn the ligands of Ru, Rh or Ir, and none confirms the model's growth from a chloride, or of a silicide or an aluminide.", "Against the tabulated enthalpies of 26 whole reactions of 12 precursors (halides, carbonyls and RuO₄), for each molecule of precursor, the mean absolute error was 1.57 eV (47% of the mean size) in rev-vdW-DF2, 1.59 (47%) in r²SCAN+rVV10, 1.94 (57%) in optB88-vdW and 1.76 (52%) in RPBE. Every one was too far uphill in every method, so the methods' spread doesn't show this error. VASP repeated three of them in all but RPBE, and was a further 0.05 to 0.36 eV uphill (2% to 13% of the error). In rev-vdW-DF2, 93 differences between them of over 0.3 eV (5.1 on average) were 15% off, and 95% had the right sign. So rev-vdW-DF2 missed our pass mark (0.5 eV and 15%). For 3 that burn two precursors' ligands, the mean absolute error was 5.53 eV (8.9% of the mean size) in rev-vdW-DF2, 4.46 (7.1%) in r²SCAN+rVV10, 5.67 (9.1%) in optB88-vdW and 4.88 (7.8%) in RPBE. So rev-vdW-DF2 missed our pass mark (the same).", "Against 15 barriers of small molecules on Ru, Rh, Ir and NiAl, derived from measurements (three are those of functionals that match molecular beams, one of them RPBE), the mean absolute error was 0.41 eV (46% of the mean size) in rev-vdW-DF2, 0.50 (55%) in r²SCAN+rVV10, 0.35 (39%) in optB88-vdW and 0.16 (18%) in RPBE. On average rev-vdW-DF2 put the 7 from the gas 0.56 eV (77%) too low, the 5 splittings on the surface 0.29 eV (31%) too low and the 3 recombinations 0.28 eV (22%) too high. In rev-vdW-DF2, 29 differences between them of over 0.2 eV (0.87 on average) were 58% off, and 86% had the right sign. So rev-vdW-DF2 missed our pass mark (0.2 eV and 25%, with differences under 50% off and 85% right in sign). RPBE met it. Trends between faces are barely tested. No measured case had a halogen, a precursor or a large ligand, or was on Mo or a silicide.", "Against 9 binding energies of H, O and small molecules on Ru, Rh and Ir, derived from measurements, the mean absolute error was 0.33 eV (29% of the mean size) in rev-vdW-DF2, 0.49 (43%) in r²SCAN+rVV10, 0.33 (29%) in optB88-vdW and 0.29 (25%) in RPBE. In rev-vdW-DF2, all of them were too strong. RPBE's error is mostly that of NH₃ and two alkanes, which it binds too weakly or not at all. In rev-vdW-DF2, 7 differences between them of over 0.2 eV (0.61 on average) were 25% off, and 100% had the right sign. So rev-vdW-DF2 missed our pass mark (0.2 eV and 25%, with differences under 50% off and 85% right in sign). Trends between faces are barely tested. No measured case had a halogen, a precursor or a large ligand, or was on Mo or a compound."], "this_network": {"fragments": 82, "steps": {"with a saddle": 115, "with no saddle on their lowest proposed path": 1}, "layers": 15}, "how_steps_are_given": "All are for the bare face, and count from reactants that lie apart, so crowding changes them. A rate is the constant times each reactant's coverage, and a landing's is for one site at its dose's pressure. The bonds and the prefactor are rev-vdW-DF2's, and the prefactor goes with the electronic barrier at 300 °C. The lists of fastest steps rank only scissions, chosen transfers and desorption, and not additions or most other reverse steps, which may be faster.", "cycle": {"simulation": "rev-vdW-DF2's at 50 °C", "outcome": "the cycles deposit an excess of the co-reactant's metal, off the film's composition, with solid AlN favoured; the co-reactant by itself, from the clean face, goes on depositing its own metal", "its last cycle's balance for each Cu atom, to two figures, without traces but with side reactions, which an endless supply of gas can make huge": "0.5 [Cu(iPr-amd)]2(g) + 64 AlH3(N(CH3)3)(g) → 0.98 CuAl2(s) + 61 Al(s) + AlH2(iPr-amd)(g) + 64 N(CH3)3(g) + 94 H2(g)", "route": "One closed route along that cycle's net flows, for one unit of CuAl2. Others run beside it, so its net reaction needn't be the balance.", "net": {"reaction": "1/2 [Cu(iPr-amd)]2(g) + 3 AlH3(N(CH3)3)(g) → CuAl2(s) + AlH2(iPr-amd)(g) + 3 N(CH3)3(g) + 7/2 H2(g)", "electronic energy, and free energy at 200, 300 and 400 °C with each gas at 1 bar, in eV": {"rev-vdW-DF2": [-1.6, -4.23, -4.74, -5.25], "r²SCAN+rVV10": [-1.63, -4.26, -4.76, -5.27], "optB88-vdW": [-1.12, -3.75, -4.25, -4.77], "RPBE": [-2.24, -4.88, -5.38, -5.89]}, "agreement": "The functionals agree on the sign at 300 °C, where they differ by up to 1.13 eV, or 24% of its mean size.", "by_other_methods": {"about": "Enthalpy at 298 K, partly from measurement. The gases and the solid's free atoms are in each method, in Gaussians, with rev-vdW-DF2's vibrations. It has no spin–orbit coupling, whose lowering of a heavy atom would put deposition further downhill. No rate or simulation uses it. Against the tabulated enthalpies of 12 reductions of gaseous halides and oxides by H₂, the mean absolute error was 0.46 eV (20% of the mean size) in ωB97M-V, 0.55 (23%) in ωB97M(2) and 0.35 (15%) in CCSD(T). So ωB97M-V missed our pass mark (0.5 eV and 15%). On the 26 reactions by which the slabs' methods were checked, the mean absolute error was 0.72 eV (21% of the mean size) in ωB97M-V, 0.85 (25%) in ωB97M(2) and 0.32 (9.4%) in CCSD(T). On the 3 that burn ligands, the mean absolute error was 1.68 eV (2.7% of the mean size) in ωB97M-V, 1.68 (2.7%) in ωB97M(2) and 0.32 (2.1%) in CCSD(T) (on the 1 that gave a value). No scored case had Rh or Ir.", "enthalpy_at_25_°C_eV": {"ωB97M-V": -1.24, "ωB97M(2)": -0.86}}}, "doses": [{"dose": "[Cu(iPr-amd)]2", "sum": "1/3 Al(s) + 1/2 [Cu(iPr-amd)]2(g) + 2/3 AlH3(N(CH3)3)* + 2 Al* → CuAl2(s) + AlH2(iPr-amd)(g) + 2/3 N(CH3)3(g)", "steps": [{"step": "[Cu(iPr-amd)]2(g) → 2 Cu(iPr-amd)*", "times": "1/2", "rev-vdW-DF2": [-4.23, 0.0, 3.6, 3.6, 3.5], "r²SCAN+rVV10": [-4.42, 0.0, 3.6, 3.6, 3.5], "optB88-vdW": [-4.39, 0.0, 3.6, 3.6, 3.5], "RPBE": [-2.21, 0.0, 3.6, 3.6, 3.5]}, {"step": "Cu(iPr-amd)* → Cu* + iPr-amd*", "rev-vdW-DF2": [-0.09, 0.62, 5.9, 7.0, 7.8], "r²SCAN+rVV10": [-0.16, 0.74, 4.6, 6.0, 6.9], "optB88-vdW": [-0.16, 0.57, 6.4, 7.4, 8.2], "RPBE": [0.02, 0.77, 4.2, 5.7, 6.7], "bonds_at_the_saddle": "Cu–N 2.91 Å", "log10_prefactor": 12.5}, {"step": "AlH3(N(CH3)3)* → AlH2(N(CH3)3)* + H*", "times": "2/3", "rev-vdW-DF2": [0.32, 0.65, 6.9, 8.1, 8.9], "r²SCAN+rVV10": [0.43, 0.64, 7.0, 8.2, 9.0], "optB88-vdW": [0.31, 0.69, 6.5, 7.8, 8.6], "RPBE": [0.25, 0.66, 6.9, 8.0, 8.9], "bonds_at_the_saddle": "Al–H 2.58 Å", "log10_prefactor": 13.8}, {"step": "AlH2(N(CH3)3)* → AlH(N(CH3)3)* + H*", "times": "2/3", "rev-vdW-DF2": [0.28, 0.53, 7.8, 8.8, 9.5], "r²SCAN+rVV10": [0.39, 0.51, 8.1, 9.0, 9.7], "optB88-vdW": [0.25, 0.44, 8.8, 9.6, 10.2], "RPBE": [0.19, 0.53, 7.9, 8.8, 9.5], "bonds_at_the_saddle": "Al–H 4.13 Å", "log10_prefactor": 13.5}, {"step": "AlH(N(CH3)3)* → Al(N(CH3)3)* + H*", "times": "2/3", "rev-vdW-DF2": [0.16, 0.38, 8.9, 9.6, 10.1], "r²SCAN+rVV10": [0.27, 0.51, 7.5, 8.4, 9.1], "optB88-vdW": [0.13, 0.26, 10.2, 10.7, 11.0], "RPBE": [0.04, 0.39, 8.8, 9.5, 10.0], "bonds_at_the_saddle": "Al–H 2.49 Å", "log10_prefactor": 12.9}, {"step": "Al(N(CH3)3)* → Al* + N(CH3)3*", "times": "2/3", "rev-vdW-DF2": [-0.18, 0.43, 9.2, 9.9, 10.4], "r²SCAN+rVV10": [-0.17, 0.54, 8.0, 8.9, 9.6], "optB88-vdW": [-0.19, 0.41, 9.4, 10.1, 10.5], "RPBE": [0.09, 0.45, 8.9, 9.7, 10.2], "bonds_at_the_saddle": "Al–N 3.31 Å", "log10_prefactor": 13.7}, {"step": "N(CH3)3* → N(CH3)3(g)", "times": "2/3", "rev-vdW-DF2": [0.98, 0.98, 7.3, 8.9, 10.0], "r²SCAN+rVV10": [1.06, 1.06, 6.4, 8.1, 9.3], "optB88-vdW": [1.04, 1.04, 6.6, 8.3, 9.5], "RPBE": [0.21, 0.21, 13.0, 13.1, 13.1], "log10_prefactor": 17.5}, {"step": "Al(s) → Al*", "times": "1/3", "reaction_energy_eV": {"rev-vdW-DF2": 0.06, "r²SCAN+rVV10": 0.16, "optB88-vdW": 0.0, "RPBE": 0.04}}, {"step": "Al* + iPr-amd* → Al(iPr-amd)*", "note": "Its lowest proposed path had no saddle. Any further barrier is the height of a pose on that path over the lowest one.", "rev-vdW-DF2": [0.33, 4.9, 6.2, 7.1], "r²SCAN+rVV10": [0.2, 0.77, 4.3, 5.7, 6.7], "optB88-vdW": [0.37, 0.75, 4.5, 5.9, 6.8], "RPBE": [0.84, 0.92, 2.8, 4.4, 5.6], "log10_prefactor": 12.5}, {"step": "Al(iPr-amd)* + H* → AlH(iPr-amd)*", "rev-vdW-DF2": [-0.35, 0.22, 12.0, 12.5, 12.9], "r²SCAN+rVV10": [-0.22, 0.38, 10.3, 11.1, 11.7], "optB88-vdW": [-0.45, 0.16, 12.6, 13.0, 13.1], "RPBE": [-0.35, 0.0, 13.0, 13.1, 13.1], "bonds_at_the_saddle": "Al–H 2.81 Å", "log10_prefactor": 14.5}, {"step": "AlH(iPr-amd)* + H* → AlH2(iPr-amd)*", "rev-vdW-DF2": [-0.27, 0.31, 10.8, 11.5, 12.0], "r²SCAN+rVV10": [-0.7, 0.14, 12.6, 13.0, 13.1], "optB88-vdW": [-0.11, 0.41, 9.7, 10.6, 11.2], "RPBE": [-0.12, 0.0, 13.0, 13.1, 13.1], "bonds_at_the_saddle": "Al–H 2.88 Å", "log10_prefactor": 14.2}, {"step": "AlH2(iPr-amd)* → AlH2(iPr-amd)(g)", "rev-vdW-DF2": [1.86, 1.86, 1.8, 5.2, 7.6], "r²SCAN+rVV10": [2.21, 2.21, -2.0, 2.1, 4.9], "optB88-vdW": [1.9, 1.9, 1.4, 4.9, 7.3], "RPBE": [-0.1, 0.0, 13.0, 13.1, 13.1], "log10_prefactor": 21.6}, {"step": "Cu* → Cu(s)", "reaction_energy_eV": {"rev-vdW-DF2": -0.4, "r²SCAN+rVV10": -0.4, "optB88-vdW": -0.36, "RPBE": -0.32}}, {"step": "1/2 Cu(s) + Al* → 1/2 CuAl2(s)", "times": "2", "reaction_energy_eV": {"rev-vdW-DF2": -0.31, "r²SCAN+rVV10": -0.4, "optB88-vdW": -0.26, "RPBE": -0.27}}]}, {"dose": "AlH3(N(CH3)3)", "sum": "3 AlH3(N(CH3)3)(g) → 1/3 Al(s) + 2/3 AlH3(N(CH3)3)* + 2 Al* + 7/3 N(CH3)3(g) + 7/2 H2(g)", "steps": [{"step": "AlH3(N(CH3)3)(g) → AlH3(N(CH3)3)*", "times": "3", "rev-vdW-DF2": [-1.75, 0.0, 4.9, 4.9, 4.9], "r²SCAN+rVV10": [-2.0, 0.0, 4.9, 4.9, 4.9], "optB88-vdW": [-1.72, 0.0, 4.9, 4.9, 4.9], "RPBE": [-1.04, 0.0, 4.9, 4.9, 4.9]}, {"step": "AlH3(N(CH3)3)* → AlH3* + N(CH3)3*", "times": "7/3", "rev-vdW-DF2": [0.2, 0.82, 5.8, 7.2, 8.1], "r²SCAN+rVV10": [0.29, 0.97, 4.1, 5.8, 7.0], "optB88-vdW": [0.2, 0.81, 5.8, 7.2, 8.2], "RPBE": [0.35, 0.73, 6.7, 7.9, 8.8], "bonds_at_the_saddle": "Al–N 3.39 Å", "log10_prefactor": 14.3}, {"step": "N(CH3)3* → N(CH3)3(g)", "times": "7/3", "values": "as above"}, {"step": "AlH3* → AlH2* + H*", "times": "7/3", "rev-vdW-DF2": [0.17, 0.44, 9.2, 9.9, 10.5], "r²SCAN+rVV10": [0.26, 0.46, 8.9, 9.7, 10.3], "optB88-vdW": [0.15, 0.48, 8.8, 9.6, 10.2], "RPBE": [0.13, 0.45, 9.1, 9.8, 10.4], "bonds_at_the_saddle": "Al–H 2.83 Å", "log10_prefactor": 13.8}, {"step": "AlH2* → AlH* + H*", "times": "7/3", "rev-vdW-DF2": [0.18, 0.48, 8.8, 9.6, 10.2], "r²SCAN+rVV10": [0.28, 0.52, 8.3, 9.2, 9.8], "optB88-vdW": [0.14, 0.5, 8.5, 9.3, 9.9], "RPBE": [0.12, 0.47, 8.8, 9.6, 10.2], "bonds_at_the_saddle": "Al–H 2.90 Å", "log10_prefactor": 13.7}, {"step": "AlH* → Al* + H*", "times": "7/3", "rev-vdW-DF2": [0.03, 0.43, 9.1, 9.8, 10.4], "r²SCAN+rVV10": [0.09, 0.55, 7.8, 8.8, 9.5], "optB88-vdW": [0.0, 0.43, 9.1, 9.8, 10.4], "RPBE": [-0.03, 0.4, 9.4, 10.1, 10.6], "bonds_at_the_saddle": "Al–H 2.84 Å", "log10_prefactor": 13.6}, {"step": "2 H* → H2*", "times": "7/2", "rev-vdW-DF2": [0.13, 0.76, 5.3, 6.6, 7.6], "r²SCAN+rVV10": [0.1, 0.66, 6.5, 7.6, 8.4], "optB88-vdW": [0.22, 0.9, 3.9, 5.5, 6.6], "RPBE": [0.07, 0.81, 4.8, 6.2, 7.2], "bonds_at_the_saddle": "H–H 1.10 Å", "log10_prefactor": 13.3}, {"step": "H2* → H2(g)", "times": "7/2", "rev-vdW-DF2": [0.05, 0.05, 11.3, 11.2, 11.2], "r²SCAN+rVV10": [0.05, 0.05, 11.3, 11.3, 11.2], "optB88-vdW": [0.06, 0.06, 11.2, 11.1, 11.1], "RPBE": [-0.01, 0.0, 12.0, 11.8, 11.6], "log10_prefactor": 11.7}, {"step": "Al* → Al(s)", "times": "1/3", "reaction_energy_eV": {"rev-vdW-DF2": -0.06, "r²SCAN+rVV10": -0.16, "optB88-vdW": 0.0, "RPBE": -0.04}}]}]}, "competing_reactions": {"fastest_steps_of_each_reactant_and_ligand": {"Cu(iPr-amd)*": [{"step": "Cu(iPr-amd)* → Cu* + iPr-amd*", "values": "as above"}, {"step": "Cu(iPr-amd)* + H* → Cu* + HiPr-amd*", "note": "Its top is the highest of several saddles.", "rev-vdW-DF2": [0.07, 1.39, -1.6, 1.0, 2.8], "r²SCAN+rVV10": [-0.15, 1.38, -1.5, 1.0, 2.8], "optB88-vdW": [0.08, 1.51, -2.9, -0.1, 1.8], "RPBE": [0.6, 1.48, -2.5, 0.2, 2.1], "bonds_at_the_saddle": "Cu–N 2.03 Å, N–H 1.39 Å", "log10_prefactor": 13.2}, {"step": "Cu(iPr-amd)* → Cu(CH3CH(CH2)NC(CH3)NCH(CH3)CH3)* + H*", "rev-vdW-DF2": [0.21, 1.45, -1.5, 0.9, 2.6], "r²SCAN+rVV10": [0.29, 1.47, -1.6, 0.8, 2.5], "optB88-vdW": [0.12, 1.51, -2.1, 0.4, 2.2], "RPBE": [0.29, 1.59, -3.0, -0.3, 1.5], "bonds_at_the_saddle": "C–H 1.51 Å", "log10_prefactor": 13.7}, {"step": "Cu(iPr-amd)* → Cu(iPr-amd)(g)", "rev-vdW-DF2": [4.31, 4.31, -25.3, -17.5, -12.0], "r²SCAN+rVV10": [4.68, 4.68, -29.1, -20.6, -14.7], "optB88-vdW": [4.43, 4.43, -26.5, -18.5, -12.9], "RPBE": [2.87, 2.87, -9.9, -4.8, -1.2], "log10_prefactor": 20.5}], "AlH3(N(CH3)3)*": [{"step": "AlH3(N(CH3)3)* → AlH2(N(CH3)3)* + H*", "values": "as above"}, {"step": "AlH3(N(CH3)3)* → AlH3* + N(CH3)3*", "values": "as above"}, {"step": "AlH3(N(CH3)3)* → AlH3(N(CH3)3)(g)", "rev-vdW-DF2": [1.75, 1.75, -0.1, 3.0, 5.1], "r²SCAN+rVV10": [2.0, 2.0, -2.8, 0.8, 3.3], "optB88-vdW": [1.72, 1.72, 0.2, 3.2, 5.3], "RPBE": [1.04, 1.04, 7.4, 9.2, 10.4], "log10_prefactor": 18.4}], "iPr-amd*": [{"step": "iPr-amd* → CH3CH(CH3)NCCH3* + CH3CH(CH3)N*", "rev-vdW-DF2": [-1.0, 0.38, 9.0, 9.6, 10.0], "r²SCAN+rVV10": [-1.16, 0.38, 9.0, 9.6, 9.9], "optB88-vdW": [-1.08, 0.3, 9.9, 10.3, 10.6], "RPBE": [-0.88, 0.7, 5.6, 6.7, 7.5], "bonds_at_the_saddle": "C–N 1.96 Å", "log10_prefactor": 12.9}, {"step": "iPr-amd* → CH3CH(CH2)NC(CH3)NCH(CH3)CH3* + H*", "rev-vdW-DF2": [0.22, 1.39, -0.7, 1.6, 3.2], "r²SCAN+rVV10": [0.3, 1.4, -0.8, 1.5, 3.1], "optB88-vdW": [0.13, 1.44, -1.3, 1.1, 2.8], "RPBE": [0.27, 1.53, -2.2, 0.3, 2.1], "bonds_at_the_saddle": "C–H 1.56 Å", "log10_prefactor": 13.8}], "N(CH3)3*": [{"step": "N(CH3)3* → N(CH3)3(g)", "values": "as above"}, {"step": "N(CH3)3* → CH3N(CH2)CH3* + H*", "rev-vdW-DF2": [0.21, 1.46, -1.1, 1.3, 3.0], "r²SCAN+rVV10": [0.3, 1.49, -1.4, 1.0, 2.8], "optB88-vdW": [0.12, 1.51, -1.7, 0.8, 2.6], "RPBE": [0.28, 1.57, -2.3, 0.3, 2.1], "bonds_at_the_saddle": "C–H 1.51 Å", "log10_prefactor": 14.1}]}, "the_precursor_alone": {"about": "One dose and purge of the precursor on the clean face at 400 °C, in rev-vdW-DF2's simulation.", "gases_given_off_less_taken_up_per_nm2": {"H2(g)": 13, "CH3CCH(g)": 7.6, "C2H2(g)": 2.9, "[Cu(iPr-amd)]2(g)": -2.6, "CH3CH(CH3)NCHCH3(g)": 2.3, "C2H4(g)": 0.0063}, "left_on_each_nm2": {"N*": 8.1, "CH*": 1.0, "Al*": 0.94, "C*": 0.33, "Cu*": 0.14, "CH2C(CH2)N*": 0.088}, "one_of_its_routes": "2 CuAl2(s) + [Cu(iPr-amd)]2(g) → 4 CuAl(s) + 2 CH3CH(CH3)NCHCH3(g) + 2 CH3CCH(g) + 2 H2(g) + 2 N*", "steps": [{"step": "[Cu(iPr-amd)]2(g) → 2 Cu(iPr-amd)*", "values": "as above"}, {"step": "Cu(iPr-amd)* → Cu* + iPr-amd*", "times": "2", "values": "as above"}, {"step": "iPr-amd* → CH3CH(CH3)NCCH3* + CH3CH(CH3)N*", "times": "2", "values": "as above"}, {"step": "CH3CH(CH3)N* → CH3C(CH3)N* + H*", "times": "2", "rev-vdW-DF2": [0.84, 1.02, 3.5, 5.2, 6.4], "r²SCAN+rVV10": [0.99, 1.01, 3.6, 5.3, 6.4], "optB88-vdW": [0.78, 1.02, 3.5, 5.1, 6.3], "RPBE": [0.93, 1.08, 2.9, 4.6, 5.9], "bonds_at_the_saddle": "C–H 1.85 Å", "log10_prefactor": 14.1}, {"step": "CH3C(CH3)N* → CH3C(CH2)N* + H*", "times": "2", "rev-vdW-DF2": [0.19, 0.97, 4.6, 6.2, 7.3], "r²SCAN+rVV10": [0.13, 1.07, 3.5, 5.3, 6.5], "optB88-vdW": [0.16, 0.98, 4.5, 6.1, 7.2], "RPBE": [0.19, 0.93, 5.1, 6.5, 7.6], "bonds_at_the_saddle": "C–H 1.51 Å", "log10_prefactor": 14.7}, {"step": "CH3C(CH2)N* → CH2C(CH2)N* + H*", "times": "2", "rev-vdW-DF2": [-0.14, 1.12, 2.2, 4.0, 5.3], "r²SCAN+rVV10": [-0.02, 1.37, -0.4, 1.8, 3.4], "optB88-vdW": [-0.3, 1.01, 3.4, 4.9, 6.1], "RPBE": [-0.09, 1.13, 2.1, 3.9, 5.2], "bonds_at_the_saddle": "C–H 1.76 Å", "log10_prefactor": 13.8}, {"step": "CH2C(CH2)N* → CH2C(CH)N* + H*", "times": "2", "rev-vdW-DF2": [1.1, 1.97, -6.0, -2.6, -0.3], "r²SCAN+rVV10": [1.25, 2.06, -6.9, -3.4, -0.9], "optB88-vdW": [1.02, 1.98, -6.1, -2.7, -0.4], "RPBE": [1.09, 2.09, -7.2, -3.6, -1.1], "bonds_at_the_saddle": "C–H 1.77 Å", "log10_prefactor": 14.7}, {"step": "CH3CH(CH3)NCCH3* + H* → CH3CH(CH3)NCHCH3*", "times": "2", "rev-vdW-DF2": [-0.77, 0.34, 9.2, 9.9, 10.4], "r²SCAN+rVV10": [-0.97, 0.19, 10.8, 11.2, 11.5], "optB88-vdW": [-0.7, 0.39, 8.7, 9.5, 10.0], "RPBE": [-0.62, 0.35, 9.1, 9.8, 10.3], "bonds_at_the_saddle": "C–H 1.74 Å", "log10_prefactor": 12.9}, {"step": "CH3CH(CH3)NCHCH3* → CH3CH(CH3)NCHCH3(g)", "times": "2", "rev-vdW-DF2": [2.15, 2.15, -3.4, 0.5, 3.2], "r²SCAN+rVV10": [2.39, 2.39, -5.9, -1.6, 1.4], "optB88-vdW": [2.25, 2.25, -4.5, -0.4, 2.4], "RPBE": [0.86, 0.86, 10.4, 11.9, 12.9], "log10_prefactor": 19.4}, {"step": "CH2C(CH)N* → CH2CCH* + N*", "times": "2", "rev-vdW-DF2": [-0.63, 1.37, -0.3, 2.2, 3.9], "r²SCAN+rVV10": [-0.68, 1.49, -1.6, 1.1, 3.0], "optB88-vdW": [-0.69, 1.35, -0.1, 2.3, 4.0], "RPBE": [-0.62, 1.37, -0.3, 2.2, 3.9], "bonds_at_the_saddle": "C–N 2.07 Å", "log10_prefactor": 14.2}, {"step": "CH2CCH* + H* → CH3CCH*", "times": "2", "rev-vdW-DF2": [-0.21, 0.93, 3.4, 5.1, 6.3], "r²SCAN+rVV10": [-0.37, 0.97, 2.9, 4.7, 5.9], "optB88-vdW": [-0.11, 1.0, 2.6, 4.5, 5.8], "RPBE": [-0.32, 0.93, 3.4, 5.1, 6.3], "bonds_at_the_saddle": "C–H 1.70 Å", "log10_prefactor": 13.2}, {"step": "CH3CCH* → CH3CCH(g)", "times": "2", "rev-vdW-DF2": [2.21, 2.21, -5.9, -1.9, 0.8], "r²SCAN+rVV10": [2.45, 2.45, -8.5, -4.1, -1.0], "optB88-vdW": [2.25, 2.25, -6.3, -2.3, 0.6], "RPBE": [1.58, 1.58, 0.8, 3.6, 5.5], "log10_prefactor": 17.5}, {"step": "2 H* → H2*", "times": "2", "values": "as above"}, {"step": "H2* → H2(g)", "times": "2", "values": "as above"}, {"step": "Cu* → Cu(s)", "times": "2", "values": "as above"}, {"step": "CuAl2(s) → CuAl(s) + Al*", "times": "2", "reaction_energy_eV": {"rev-vdW-DF2": 0.12, "r²SCAN+rVV10": 0.16, "optB88-vdW": 0.06, "RPBE": 0.08}}, {"step": "Cu(s) + Al* → CuAl(s)", "times": "2", "reaction_energy_eV": {"rev-vdW-DF2": -0.51, "r²SCAN+rVV10": -0.64, "optB88-vdW": -0.46, "RPBE": -0.46}}]}, "by_thermodynamics": {"about": "Each reactant's most favourable overall reaction by itself or with the film, whatever its rate, among the calculated solids and this network's gases, by rev-vdW-DF2's free energy at 300 °C.", "[Cu(iPr-amd)]2": {"reaction": "82/3 CuAl2(s) + [Cu(iPr-amd)]2(g) → 16/3 Al4C3(s) + 88/3 CuAl(s) + 4 AlN(s) + 17 H2(g)", "electronic energy, and free energy at 200, 300 and 400 °C with each gas at 1 bar, in eV": {"rev-vdW-DF2": [-14.04, -25.14, -26.61, -28.1], "r²SCAN+rVV10": [-17.19, -28.29, -29.75, -31.24], "optB88-vdW": [-18.0, -29.1, -30.56, -32.05], "RPBE": [-6.79, -17.88, -19.35, -20.84]}, "agreement": "The functionals agree on the sign at 300 °C, where they differ by up to 11.21 eV, or 42% of its mean size."}, "AlH3(N(CH3)3)": {"reaction": "4 CuAl2(s) + AlH3(N(CH3)3)(g) → Al4C3(s) + 4 CuAl(s) + AlN(s) + 6 H2(g)", "electronic energy, and free energy at 200, 300 and 400 °C with each gas at 1 bar, in eV": {"rev-vdW-DF2": [-2.93, -6.32, -6.81, -7.31], "r²SCAN+rVV10": [-3.4, -6.79, -7.28, -7.78], "optB88-vdW": [-3.58, -6.97, -7.46, -7.96], "RPBE": [-1.53, -4.92, -5.4, -5.91]}, "agreement": "The functionals agree on the sign at 300 °C, where they differ by up to 2.06 eV, or 31% of its mean size."}}, "decomposition_in_the_gas": {"method": "Single points in Gaussian bases in our DFT code, on PBE0-D3(BJ) structures, for the single steps that a search with the learned potential OrbMol-v2 found likeliest. Saddles have transition-state theory's rates, and bonds that break without one a ceiling, from rejoining at every collision. The rates are for 10 Pa of the vapour in 100 Pa of N2, and are forward ones alone, so less is lost where the products rejoin. Surfaces, chains and routes of several steps aren't counted, and can be far faster. Against 5 measured rates of silanes' and aluminium alkyls' eliminations at high pressure, the rates were off by a mean factor of 18.1 in ωB97M-V, 19.8 in PBE0-D3(BJ) and 86.0 in r²SCAN-D4. As free-energy barriers, in ωB97M-V, 8 differences between them of over 0.2 eV (0.68 on average) were 29% off, and 100% had the right sign. So ωB97M-V missed our pass mark (tenfold, with differences under 50% off and 85% right in sign). No transition metal's rate was checked, nor the slowing at low pressure. These rates aren't in the simulation.", "[Cu(iPr-amd)]2": {"fastest_at_400_°C": "Cu(iPr-amd) → CuH + CH3CH(CH3)NC(CH3)NC(CH3)CH3", "doubts": ["These are the rates of the route through single Cu(iPr-amd) alone, and neither the vapour's rate nor a ceiling on it: at 300 °C it's mostly oligomers, which may decompose far faster by themselves."], "log10 of the calculated channels' forward rate per second at 200, 300 and 400 °C": {"ωB97M-V": [-9.6, -4.2, -0.9], "PBE0-D3(BJ)": [-11.1, -5.0, -1.5], "r²SCAN-D4": [-12.3, -6.6, -3.1], "ωB97M(2)": [-13.4, -6.9, -2.8]}, "notes_on_the_results": {"doubts": ["The splitting of Cu2(iPr-amd)2 isn't counted as decomposition. In ωB97M-V, under 0.1% of the formula units in 10 Pa are single Cu(iPr-amd) at 100 °C, and under 0.1% at 400 °C. The total lacks their reactions with each other, and the oligomers' own channels."]}}, "AlH3(N(CH3)3)": {"fastest_at_400_°C": "AlH3(N(CH3)3) → AlH3 + N(CH3)3", "log10 of a ceiling on the calculated channels' forward rate per second at 200, 300 and 400 °C": {"ωB97M-V": [2.3, 4.2, 5.3], "PBE0-D3(BJ)": [2.3, 4.2, 5.3], "r²SCAN-D4": [2.0, 4.1, 5.2], "ωB97M(2)": [2.2, 4.2, 5.3], "CCSD(T)": [2.1, 4.1, 5.3]}}}}, "simulated_growth": {"about": "Simulated every 25 °C. Growth is the metal's atoms a nm² in the last cycle, and counts from 0.15. That deposit may then still be changing, by tenfold or more. What one reactant deposits otherwise is named at about that share, and etching is a net loss of the metal. Such rates assume an endless supply of gas. Self-limited growth needn't be saturated, since the cycle may clear the residues that stop a reactant by itself. A window is where growth is self-limited, the metal's share of the deposit is within 9 at.% of the film's, the precursor doesn't go on depositing with its residues, and no foreign solid is named. One is named only if it's favoured at the end of every dose (in unlimited growth, of the precursor's), among the elements and the incomplete set of compounds, nearly all binary, that were calculated. The face also has to hold over one atom a nm² of each of its foreign elements, even if only in whole ligands, so a solid may be favoured within a window too. Of several, the one that gains most for each of its atoms is named, though another may be more stable. All four functionals put every checked deposition from a halide, a carbonyl or RuO4 too far uphill, by about half of its enthalpy's mean size, so a lack of growth, or etching, may be false even where they agree.", "doubt": "As the precursor lands, a ligand already lets go of much of its hold on the metal, so its binding includes that, and its first barriers aren't those of the whole molecule. Whether a search finds such a form is partly chance, and can make similar precursors' binding differ by over 2 eV. The precursor's carbon has no sink in the model's main runs, so any that stays shuts the face, and limits the growth by assumption. A lack of deposition by the precursor alone, or a window's upper end, is therefore no sign that it's stable. In the other limit, if its carbon can also become graphite with no barrier, which may be too easy, the precursor alone still stops up to 650 °C in rev-vdW-DF2. Other residues, or fragments that don't reach bare C, can still shut the face, so that is no sign of stability either. Near or below the simulated amounts of Cu* and N*, DFT's layers rebuild the face or react, so their saturation is unsure, and a real face may go on reacting.", "rev-vdW-DF2": {"outcomes": {"50 °C": "the cycles deposit an excess of the co-reactant's metal, off the film's composition, with solid AlN favoured; the co-reactant by itself, from the clean face, goes on depositing its own metal", "75 to 400 °C": "no growth of CuAl2, with solid AlN favoured; the co-reactant by itself, from the clean face, goes on depositing its own metal", "425 °C": "growth, off the film's composition, with solid AlN favoured; the co-reactant by itself, from the clean face, goes on depositing its own metal", "450 to 475 °C": "growth, off the film's composition, with solid C favoured; the co-reactant by itself, from the clean face, goes on depositing its own metal", "500 to 525 °C": "the cycles deposit an excess of the co-reactant's metal, off the film's composition, with solid AlN favoured; the co-reactant by itself, from the clean face, goes on depositing its own metal", "550 to 600 °C": "the cycles deposit an excess of the co-reactant's metal, off the film's composition, with solid AlN favoured; a dose converts or removes nearly all of the main solid within reach, so the amounts may depend on that assumed depth; the co-reactant by itself, from the clean face, goes on depositing its own metal", "625 to 650 °C": "unlimited growth, off the film's composition, with solid AlN favoured; a dose converts or removes nearly all of the main solid within reach, so the amounts may depend on that assumed depth; the co-reactant by itself, from the clean face, goes on depositing its own metal"}, "°C": [100, 150, 250, 300, 350, 400], "Cu in a cycle": [0, 0, 0, 0, 0.0078, 0.0084, 0.062], "Al in a cycle": [0, 0, 0, 0, 0, 0, 0], "Cu from the precursor alone, with no sink for its carbon": [0, 0, 0, 0, 0.011, 0, 0], "Cu from the precursor alone, if its residues can form solids, and its carbon graphite, with no barrier": [0, 0, 0, 0, 0.011, 0, 0], "atoms from AlH3(N(CH3)3) alone, in one dose after a long exposure of the clean face": [120000, 1500000, 7900000, 12000000, 12000000, 11000000, 11000000], "still_changing_in_the_last_cycle": "75, 125 and 325 °C", "earlier_cycles_that_did_grow_where_the_last_doesn't,_if_ten_or_more": {"75 °C": 77, "100 °C": 22, "125 °C": 16, "150 °C": 12, "375 °C": 11}, "C left in broken ligands by its first dose": [13, 13, 12, 12, 12, 9.6, 1.8]}, "r²SCAN+rVV10": {"outcomes": {"50 °C": "growth, off the film's composition, with solid AlN favoured; the co-reactant by itself, from the clean face, goes on depositing its own metal", "75 °C": "the cycles deposit an excess of the co-reactant's metal, off the film's composition, with solid AlN favoured; the co-reactant by itself, from the clean face, goes on depositing its own metal", "100 to 125 °C": "the cycles deposit an excess of the co-reactant's metal, with solid AlN favoured; the co-reactant by itself, from the clean face, goes on depositing its own metal", "150 to 475 °C": "no growth of CuAl2, with solid AlN favoured; the co-reactant by itself, from the clean face, goes on depositing its own metal", "500 °C": "growth, off the film's composition, with solid AlN favoured; the co-reactant by itself, from the clean face, goes on depositing its own metal", "525 °C": "growth, off the film's composition, with solid C favoured; the co-reactant by itself, from the clean face, goes on depositing its own metal", "550 to 600 °C": "the cycles deposit an excess of the co-reactant's metal, off the film's composition, with solid AlN favoured; the co-reactant by itself, from the clean face, goes on depositing its own metal", "625 to 650 °C": "the cycles deposit an excess of the co-reactant's metal, off the film's composition, with solid AlN favoured; a dose converts or removes nearly all of the main solid within reach, so the amounts may depend on that assumed depth; the co-reactant by itself, from the clean face, goes on depositing its own metal"}, "°C": [100, 150, 250, 300, 350, 400], "Cu in a cycle": [0.0099, 0.0065, 0, 0, 0, 0.013, 0.0087], "Al in a cycle": [250, 0, 0, 0, 0, 0, 0], "Cu from the precursor alone, with no sink for its carbon": [0, 0, 0, 0, 0, 0.021, 0], "Cu from the precursor alone, if its residues can form solids, and its carbon graphite, with no barrier": [0, 0, 0, 0, 0, 0.022, 0], "atoms from AlH3(N(CH3)3) alone, in one dose after a long exposure of the clean face": [12000000, 210000, 11], "still_changing_in_the_last_cycle": "125 °C", "earlier_cycles_that_did_grow_where_the_last_doesn't,_if_ten_or_more": {"150 °C": 30, "175 °C": 12, "225 °C": 18}, "C left in broken ligands by its first dose": [14, 13, 13, 12, 12, 11, 7.9]}, "optB88-vdW": {"outcomes": {"50 °C": "growth, with solid AlN favoured; the co-reactant by itself, from the clean face, goes on depositing its own metal", "75 to 400 °C": "no growth of CuAl2, with solid AlN favoured; the co-reactant by itself, from the clean face, goes on depositing its own metal", "425 to 450 °C": "growth, off the film's composition, with solid AlN favoured; the co-reactant by itself, from the clean face, goes on depositing its own metal", "475 °C": "growth, off the film's composition, with solid C favoured; the co-reactant by itself, from the clean face, goes on depositing its own metal", "500 °C": "growth, off the film's composition, with solid AlN favoured; the co-reactant by itself, from the clean face, goes on depositing its own metal", "525 to 550 °C": "the cycles deposit an excess of the co-reactant's metal, off the film's composition, with solid AlN favoured; the co-reactant by itself, from the clean face, goes on depositing its own metal", "575 to 600 °C": "the cycles deposit an excess of the co-reactant's metal, off the film's composition, with solid AlN favoured; a dose converts or removes nearly all of the main solid within reach, so the amounts may depend on that assumed depth; the co-reactant by itself, from the clean face, goes on depositing its own metal", "625 to 650 °C": "unlimited growth, off the film's composition, with solid AlN favoured; a dose converts or removes nearly all of the main solid within reach, so the amounts may depend on that assumed depth; the co-reactant by itself, from the clean face, goes on depositing its own metal"}, "°C": [100, 150, 250, 300, 350, 400], "Cu in a cycle": [0, 0, 0, 0, 0.0098, 0, 0.11], "Al in a cycle": [0, 0, 0, 0, 0, 0, 0], "Cu from the precursor alone, with no sink for its carbon": [0, 0, 0, 0, 0.011, 0, 0], "Cu from the precursor alone, if its residues can form solids, and its carbon graphite, with no barrier": [0, 0, 0, 0, 0.011, 0, 0], "atoms from AlH3(N(CH3)3) alone, in one dose after a long exposure of the clean face": [26000, 280000, 1300000, 4300000, 9500000, 24, 14], "earlier_cycles_that_did_grow_where_the_last_doesn't,_if_ten_or_more": {"75 °C": 35, "100 °C": 18, "125 °C": 16, "150 °C": 15}, "C left in broken ligands by its first dose": [13, 13, 12, 12, 11, 9.1, 1.8]}, "RPBE": {"outcomes": {"50 to 75 °C": "the cycles deposit an excess of the co-reactant's metal, off the film's composition, with solid AlN favoured; the co-reactant by itself, from the clean face, goes on depositing its own metal", "100 to 400 °C": "no growth of CuAl2, with solid AlN favoured; the co-reactant by itself, from the clean face, goes on depositing its own metal", "425 to 525 °C": "growth, off the film's composition, with solid AlN favoured; the co-reactant by itself, from the clean face, goes on depositing its own metal", "550 to 600 °C": "the cycles deposit an excess of the co-reactant's metal, off the film's composition, with solid AlN favoured; a dose converts or removes nearly all of the main solid within reach, so the amounts may depend on that assumed depth; the co-reactant by itself, from the clean face, goes on depositing its own metal", "625 to 650 °C": "unlimited growth, off the film's composition, with solid AlN favoured; a dose converts or removes nearly all of the main solid within reach, so the amounts may depend on that assumed depth; the co-reactant by itself, from the clean face, goes on depositing its own metal"}, "°C": [100, 150, 250, 300, 350, 400], "Cu in a cycle": [0, 0, 0, 0, 0, 0, 0], "Al in a cycle": [0, 0, 0, 0, 0, 0, 0], "Cu from the precursor alone, with no sink for its carbon": [0.0096, 0, 0, 0, 0.013, 0, 0], "Cu from the precursor alone, if its residues can form solids, and its carbon graphite, with no barrier": [0.0096, 0, 0, 0, 0.013, 0, 0], "atoms from AlH3(N(CH3)3) alone, in one dose after a long exposure of the clean face": [16000, 130000, 420000, 810000, 910000, 700000, 500000], "still_changing_in_the_last_cycle": "75 °C", "earlier_cycles_that_did_grow_where_the_last_doesn't,_if_ten_or_more": {"100 °C": 34, "125 °C": 11}, "C left in broken ligands by its first dose": [12, 11, 10, 10, 9.8, 7.8, 1.6]}, "rev-vdW-DF2, if every adsorbate crowds every other": {"50 to 125 °C": "no growth of CuAl2, with solid AlN favoured; the co-reactant by itself, from the clean face, goes on depositing its own metal", "150 to 375 °C": "the cycles deposit an excess of the co-reactant's metal, with solid AlN favoured; the co-reactant by itself, from the clean face, goes on depositing its own metal", "400 to 650 °C": "no growth of CuAl2, with solid AlN favoured; the co-reactant by itself, from the clean face, goes on depositing its own metal"}}, "one_simulated_cycle": {"about": "Cycle 100 of rev-vdW-DF2's simulation at 50 °C, on each nm². Only the largest amounts are given.", "doses": [{"dose": "[Cu(iPr-amd)]2", "gases_given_off_less_taken_up": {"N(CH3)3(g)": 2.6, "[Cu(iPr-amd)]2(g)": -1.6, "AlH2(iPr-amd)(g)": 1.6, "H2(g)": 1.1}, "left_after_its_purge": {"Al*": 12, "CH3CH(CH3)N*": 2.7, "AlH2(iPr-amd)*": 1.5, "H*": 0.29, "N*": 0.18, "CH3CHCH*": 0.17}, "change_in_solids": {"Al(s)": -6.7, "CuAl2(s)": 3.1, "Cu2Al3(s)": 0.021}}, {"dose": "AlH3(N(CH3)3)", "gases_given_off_less_taken_up": {"H2(g)": 300, "AlH2(iPr-amd)(g)": 1.6}, "left_after_its_purge": {"Al*": 12, "CH3CH(CH3)N*": 2.7, "AlH3(N(CH3)3)*": 2.6, "H*": 0.65, "N*": 0.18, "CH3CHCH*": 0.17}}]}, "simulated_window_up_to_400_°C": {"rev-vdW-DF2": "none", "r²SCAN+rVV10": "none", "optB88-vdW": "none", "RPBE": "none", "agreement": "No functional has one.", "rev-vdW-DF2, if every adsorbate crowds every other": "none"}}